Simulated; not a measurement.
{"formula": "Rb4Tl3AgBr8", "space_group": "R-3m", "property": "electric field gradients and quadrupole couplings", "method": {"name": "r²SCAN+rVV10", "program": "dft", "known_error": "In our tests on 74 crystals, 83 quadrupole couplings of various elements lay typically 10% from the measured ones, and within 25% four times in five, though small ones can be far off."}, "notes": ["The gradients are for atoms at rest. Vzz is the tensor's principal value of largest size. A coupling is the size of eQVzz/h, for the isotope's tabulated quadrupole moment Q (Stone, IAEA, INDC(NDS)-0833, 2021). A site's number counts its element's sites in the structure's order.", "Spin–orbit coupling is left out, which can move the gradients at and beside Tl. In our tests it moved some heavy elements' by next to nothing, and Bi's in Bi₂Se₃ by over half.", "We haven't compared a gradient at Tl with measurement, so the known error doesn't cover it.", "The remaining notes are on the crystal's structure and ground state.", "r²SCAN+rVV10 puts Cu's and Ag's filled d levels too high, so such a compound's gap is typically 1 to 2 eV too narrow, and can close.", "With spin–orbit coupling a gap in r²SCAN+rVV10 is usually too narrow, so it needn't be nearer the real one than the gap without."], "caution": "Some of these results are doubtful; see the notes after them.", "structure": {"cell": {"a": 9.422, "c": 22.554}, "sites": [["Rb", "3a", 0, 0, 0], ["Rb", "9e", 0.5, 0, 0], ["Tl", "9d", 0.5, 0, 0.5], ["Ag", "3b", 0, 0, 0.5], ["Br", "6c", 0, 0, 0.2477], ["Br", "18h", 0.1544, 0.8456, 0.5748]], "relaxed_in": "r²SCAN+rVV10", "starting_structure": "a calculated one from the Alexandria database"}, "values": {"sites": {"Rb1": {"Vzz_1e21_V_per_m2": -0.27, "asymmetry": 0.01, "isotope": "87Rb", "quadrupole_coupling_size_MHz": 0.876, "highest_NQR_line_MHz": 0.438}, "Rb2": {"Vzz_1e21_V_per_m2": 1.87, "asymmetry": 0.95, "isotope": "87Rb", "quadrupole_coupling_size_MHz": 6.03, "highest_NQR_line_MHz": 3.44}, "Tl": {"Vzz_1e21_V_per_m2": 3.72, "asymmetry": 0.76}, "Ag": {"Vzz_1e21_V_per_m2": 0.74, "asymmetry": 0.01}, "Br1": {"Vzz_1e21_V_per_m2": -0.079, "asymmetry": 0.01, "Vzz_axis": "along c", "isotope": "79Br", "quadrupole_coupling_size_MHz": 0.592, "highest_NQR_line_MHz": 0.296}, "Br2": {"Vzz_1e21_V_per_m2": 6.48, "asymmetry": 0.04, "Vzz_axis": "towards a neighbouring Ag", "isotope": "79Br", "quadrupole_coupling_size_MHz": 48.4, "highest_NQR_line_MHz": 24.2}}}, "ground_state": {"method": "r²SCAN+rVV10", "program": "dft", "energy_above_hull_meV_per_atom": 53, "magnetic_order": "none"}, "notes_on_the_results": {"notes": ["By Löwdin's projections, Br1's p orbital along the axis of Vzz holds 1.86 electrons, and the two across it 1.85 each on average; Br2's p orbital along the axis of Vzz holds 1.87 electrons, and the two across it 1.87 each on average. These counts move charge from anions to cations, so they compare only between sites with like neighbours, and to about 0.03 electron. In our tests an imbalance of under 0.2 electron followed the gradient poorly.", "Where the asymmetry is near 1, Vzz's sign and axis say little.", "The remaining notes are on the crystal's structure and ground state.", "The crystal's relaxation began in space group C2/m with 16 atoms in the primitive cell, and ended within 0.03 Å of the higher symmetry of space group R-3m."]}, "run_times": {"this_property": ["r²SCAN+rVV10 single point with electric field gradients (16 atoms, 4×4×4 k-mesh): 16 s on 16 vCPUs (Intel Xeon).", "r²SCAN+rVV10 single point (16 atoms, 4×4×4 k-mesh): 21 s on 16 vCPUs (Intel Xeon).", "Together these used 9.9 vCPU-minutes."]}}